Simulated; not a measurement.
{"formula": "RhZn", "space_group": "C2/m", "property": "electric field gradients and quadrupole couplings", "method": {"name": "r²SCAN", "program": "dft", "known_error": "In our tests on 74 crystals, 83 quadrupole couplings of various elements lay typically 10% from the measured ones, and within 25% four times in five, though small ones can be far off."}, "notes": ["The gradients are for atoms at rest. Vzz is the tensor's principal value of largest size. A coupling is the size of eQVzz/h, for the isotope's tabulated quadrupole moment Q (Stone, IAEA, INDC(NDS)-0833, 2021)."], "caution": "Some of these results are doubtful; see the notes after them.", "values": {"sites": {"Rh": {"Vzz_1e21_V_per_m2": -2.89, "asymmetry": 0.03}, "Zn": {"Vzz_1e21_V_per_m2": -4.31, "asymmetry": 0.16, "Vzz_axis": "at 31° to its shortest bond (to Rh)", "isotope": "67Zn", "quadrupole_coupling_size_MHz": 12.7, "highest_NQR_line_MHz": 3.8}}}, "structure": {"cell": {"a": 9.501, "b": 2.792, "c": 4.427, "beta": 112.55}, "sites": [["Rh", "4i", 0.1306, 0, 0.2983], ["Zn", "4i", 0.3821, 0, 0.2053]], "relaxed_in": "r²SCAN", "starting_structure": "a calculated one from the Alexandria database"}, "ground_state": {"method": "r²SCAN", "program": "dft", "energy_above_hull_meV_per_atom": 77, "magnetic_order": "none"}, "notes_on_the_results": {"notes": ["At Rh, a coarser mesh of k-points may change the gradient by up to a quarter, or by 0.04 × 10²¹ V/m² where it is small.", "The remaining notes are on the crystal's structure and ground state.", "The crystal lies 77 meV per atom above another structure of this formula, one from the Materials Project in space group Pm-3m."]}, "run_times": {"this_property": ["r²SCAN single point with electric field gradients, 2 runs (4 atoms): 27 s (7,680 k-points) and 64 s (20,328 k-points) on 16 vCPUs (Intel Xeon)."]}}